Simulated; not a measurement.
{"formula": "PbNiPdO4", "space_group": "Imma", "property": "relaxed structure and formation energy", "method": {"name": "r²SCAN+U (U = 2.4 eV on Ni)", "program": "dft", "known_error": "On oxides and halides with a U in our tests, it missed measured formation enthalpies by 0.03 eV per atom and volumes by 1% on average. Its competing phases and elements may have used any of our builds. Put on one zero, their energies agreed within 0.13 meV per atom in nine of ten, but about one magnetic run in fifty ended in another state."}, "notes": ["A learned potential took the relaxation's first steps, and DFT finished it. No distortion of lower symmetry was looked for, except any that an order of spins or orbitals brings, so the crystal may be unstable against one.", "The values with spin–orbit coupling rest on a further run, with no atom moved and the spins started along c. All the others leave it out. In our tests on four compounds of Pb, formation energies lay 0.12 eV per atom below measured enthalpies on average without the coupling, and 0.03 below with it.", "The hull is built from a list of measured and predicted phases of these elements, in the same method. Most of those were relaxed by a learned potential and then loosely by DFT, which in a few left the potential's cell as it was.", "The energies of the metals with a U, and of O₂, F₂ and Cl₂, each have a shift that is fitted to measured formation enthalpies.", "A label such as O1 counts that element's sites, in the structure's order.", "The formation energy is relative to fcc Pb, Ni's fitted energy, fcc Pd (ferromagnetic in r²SCAN, unlike the real metal; the moments lower that metal by about 10 meV per Pd atom) and O₂'s fitted energy.", "Our list of phases has no other structure of this formula, so none was compared.", "Its gap is called direct or indirect in the zone of the magnetic cell, which is twice as large as the crystal's primitive cell and folds its bands.", "In our tests on oxides of divalent Mn or Ni, the gap in r²SCAN with a U was mostly too narrow, by up to 1.8 eV.", "r²SCAN+U can choose the wrong magnetic order, or give one to a crystal that really has none."], "caution": "Some of these results are doubtful; see the notes after them.", "structure": {"cell": {"a": 6.232, "b": 6.722, "c": 8.675}, "sites": [["Pb", "4e", 0, 0.25, 0.6363], ["Ni", "4a", 0, 0, 0], ["Pd", "4c", 0.25, 0.25, 0.25], ["O", "8h", 0, 0.0579, 0.2376], ["O", "8i", 0.215, 0.25, 0.0179]], "relaxed_in": "r²SCAN+U (U = 2.4 eV on Ni)", "before_relaxation": {"source": "a calculated one from the Alexandria database", "space_group": "Imma", "cell": {"a": 6.357, "b": 6.725, "c": 8.808}, "sites": [["Pb", "4e", 0, 0.25, 0.632], ["Ni", "4a", 0, 0, 0], ["Pd", "4c", 0.25, 0.25, 0.25], ["O", "8h", 0, 0.0545, 0.2377], ["O", "8i", 0.2132, 0.25, 0.0177]]}}, "values": {"formation_energy_eV_per_atom": -0.977, "energy_above_hull_meV_per_atom": 57, "band_gap_eV": 0.45, "gap_is_direct": false, "least_direct_gap_eV": 0.47, "density_g_per_cm3": 7.97, "volume_Å3_per_atom": 12.98, "magnetic_order": "antiferromagnetic", "kind_of_order_is_decided_in_this_method": true, "net_moment_μB_per_formula_unit": 0.0, "formation_energy_with_spin_orbit_eV_per_atom": -0.943, "band_gap_with_spin_orbit_eV": 0.41, "dimensions_of_bonding": 3, "is_polar": false, "nearest_neighbours_Å": {"Pd–O": 2.03, "Ni–O": 2.1, "Pb–O": 2.22}, "neighbours": {"Pb": "4 O (2 at 2.22 and 2 at 2.34 Å) [PbO₄ tetrahedron, angles 106 to 124°]", "Ni": "6 O (2 at 2.10 and 4 at 2.15 Å) [NiO₆ octahedron, angles 77 to 103°]", "Pd": "6 O at 2.03 Å [PdO₆ octahedron, angles 79 to 101°]", "O1": "2 Pd at 2.03 Å, 1 Ni at 2.10 Å and 1 Pb at 2.34 Å", "O2": "1 Pd at 2.03 Å, 2 Ni at 2.15 Å and 1 Pb at 2.22 Å"}, "shortest_distances_of_other_pairs_Å": {"Pd–Pd": 3.12, "Ni–Pd": 3.16, "Ni–Ni": 3.36, "Pb–Ni": 3.57, "Pb–Pb": 3.69, "Pb–Pd": 3.7}, "lowest_mixture_of_other_formulas": [{"formula": "PbNiO3", "space_group": "R3c", "share_of_atoms": 0.595, "formation_energy_eV_per_atom": -1.15, "structure_is_from": "the Materials Project"}, {"formula": "PbPd6O8", "space_group": "Fm-3m", "share_of_atoms": 0.357, "formation_energy_eV_per_atom": -0.815, "structure_is_by_analogy": true}, {"formula": "NiO", "space_group": "Fm-3m", "share_of_atoms": 0.048, "formation_energy_eV_per_atom": -1.234, "structure_is_from": "the Materials Project"}], "energy_above_that_mixture_meV_per_atom": 57}, "notes_on_the_results": {"notes": ["Through its 4 O, Pb shares corners with 6 Ni and 6 Pd. Through its 6 O, Ni shares edges with 2 Ni and 4 Pd, and corners with 6 Pb. Through its 6 O, Pd shares edges with 4 Ni and 2 Pd, and corners with 6 Pb.", "The relaxed crystal is itself among the listed phases, one from Alexandria.", "Occupations of the d shells' natural orbitals, out of 1 for each spin, with U = 2.4 eV on Ni: Ni, majority 1.00 × 2, 0.99 × 3 and minority 1.00, 0.99 × 2, 0.14 × 2.", "The electrons with a U may settle in several states, and this is the lowest that a search found in this cell.", "Spin–orbit coupling changes the gap by at most a third, and on average narrows the direct gaps by under a third of the least one, so the bands are taken not to be inverted by it. Its band edges weren't searched for again with spin–orbit coupling, so its gap with that may be too wide."]}, "run_times": {"relaxation_and_ground_state": ["The learned potential PET-OMat, first guess at the structure, which DFT may not use (14 atoms): 6 s on 4 vCPUs (AMD EPYC).", "r²SCAN+U single point, 11 runs: from 11 s (14 atoms, 4×4×4 k-mesh, light settings) to 42 s (28 atoms, 36 k-points, spin-polarised, light settings) on 4 vCPUs (Intel Xeon), summing to 4.8 min.", "r²SCAN+U single point, 7 runs (spin-polarised): from 6 s (14 atoms, 6×6×6 k-mesh) to 36 s (28 atoms, 32 k-points, light settings) on 16 vCPUs, summing to 1.9 min.", "r²SCAN+U search for the lowest filling of the orbitals, 2 runs (spin-polarised, light settings): 11 s (14 atoms, 16 k-points) and 37 s (28 atoms, 8 k-points) on 4 vCPUs (Intel Xeon).", "r²SCAN+U relaxation (14 atoms, 5×5×5 k-mesh, spin-polarised, 6 steps): 34 s on 16 vCPUs (Intel Xeon).", "r²SCAN+U single point with band energies, 3 runs (28 atoms, spin-polarised): from 20 s (36 k-points, bands at 11 k-points) to 44 s (96 k-points, bands at 90 k-points) on 16 vCPUs (Intel Xeon), summing to 91 s.", "r²SCAN+U+SOC single point with band energies (28 atoms, 36 k-points, bands at 11 k-points): 1.8 min on 16 vCPUs (Intel Xeon).", "Together these used 1.9 vCPU-hours."]}}